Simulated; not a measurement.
{"formula": "Cs2BiWO4(PO4)", "space_group": "Ibca", "property": "refractive index and optical absorption", "method": {"name": "r²SCAN by independent particles, moved to HSE06's gap, without excitons, local fields, phonons or spin–orbit coupling", "program": "dft", "known_error": "In our tests on 54 crystals with direct gaps over 1.2 eV, it missed the refractive index measured below the gap by 3% on average, while Abbe numbers were about a quarter too high, and absorption near the edge was often only half the measured."}, "notes": ["If p, d or f levels of Bi and W form a band edge, spin–orbit coupling mixes them, which can brighten a weak or forbidden transition, though not one that parity forbids, and can shrink the spread between polarisations.", "The onsets share the error of HSE06's gap. In our tests on 35 oxides of early transition metals to which it gave over 4 eV, HSE06's gap was always wider than the measured one, mostly an edge of absorption, by 1.0 eV on average.", "The remaining notes are on the crystal's structure and ground state.", "With spin–orbit coupling a gap in r²SCAN is usually too narrow, so it needn't be nearer the real one than the gap without."], "caution": "Some of these results are doubtful; see the notes after them.", "structure": {"cell": {"a": 7.176, "b": 12.645, "c": 21.461}, "sites": [["Cs", "16f", 0.0309, 0.0852, 0.1592], ["Bi", "8d", 0.25, 0.335, 0], ["W", "8e", 0, 0.25, 0.3439], ["P", "8d", 0.25, 0.0736, 0], ["O", "16f", 0.0613, 0.1415, 0.7962], ["O", "16f", 0.0816, 0.1492, 0.0082], ["O", "16f", 0.199, 0.2162, 0.3906], ["O", "16f", 0.228, 0.0008, 0.5565]], "relaxed_in": "r²SCAN", "starting_structure": "a measured one from the Crystallography Open Database"}, "values": {"refractive_index_at_long_wavelengths": 1.8, "electronic_permittivity": 3.26, "refractive_index_at_589_nm": 1.83, "refractive_index_at_589_nm_by_polarisation": {"along a": 1.83, "along b": 1.86, "along c": 1.82}, "birefringence_at_long_wavelengths": 0.036, "birefringence_at_589_nm": 0.038, "abbe_number": 38, "onset_of_direct_absorption_at_1_per_μm_eV": 5.48, "onset_above_band_gap_eV": 0.23, "onset_of_direct_absorption_at_10_per_μm_eV": 5.72, "direct_absorption_at_589_nm_per_μm": 0, "efficiency_of_an_ideal_solar_cell_0.5_μm_thick_by_direct_absorption_percent": 0.0}, "ground_state": {"method": "r²SCAN", "program": "dft", "energy_above_hull_meV_per_atom": 0, "magnetic_order": "none"}, "notes_on_the_results": {"notes": ["Every transition is moved up by 0.91 eV, which makes the least direct gap 5.48 eV, as in HSE06. The band gap in HSE06 is 5.26 eV, and without phonons nothing is absorbed between the two.", "The transition across r²SCAN's least direct gap, at Γ, is weak: its Kane energy 2|p|²/m is 0.60 eV, as a mean over polarisations (1.8 along a, 0.00 along b and 0.00 along c). The first transition at that point whose mean Kane energy is 1 eV or more lies 1.28 eV higher.", "Some polarisation reaches 1 per μm at 5.48 eV, and at 5.66 eV all of them do, a spread of 0.18 eV. By axis, it is first reached at 5.48 eV along a, 5.66 eV along b and 5.56 eV along c.", "Up to 12 eV, the mean ε₂, smoothed by 0.1 eV, has peaks of 4.2 at 7.3 eV and 3.0 at 10.2 eV.", "Spin–orbit coupling, which is left out, narrows the least direct gap by 0.75 eV, and may move the onsets by as much.", "The remaining notes are on the crystal's structure and ground state.", "The ground state's band edges weren't searched for again with spin–orbit coupling, so its gap with that may be too wide.", "Without spin–orbit coupling, a wide gap in r²SCAN of an oxide of Bi is typically within about 10% of the measured edge of absorption."]}, "run_times": {"this_property": ["HSE06 single point with band energies (52 atoms, 9 k-points, bands at 6 k-points): 59 s on 32 vCPUs (AMD EPYC).", "r²SCAN single point with independent-particle optics (52 atoms, 24 k-points, 12-point k-mesh for the optics, 409 bands, k·p interpolation between the k-points): 93 s on 16 vCPUs (AMD EPYC).", "r²SCAN single point with independent-particle optics (52 atoms, 24 k-points, 1 k-point for the optics, 133 empty bands): 37 s on 16 vCPUs (AMD EPYC).", "Together these used 66 vCPU-minutes."]}}